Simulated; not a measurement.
{"formula": "ScMg3Au12", "space_group": "P4/mmm", "property": "optical response and colour of a metal", "method": {"name": "r²SCAN", "program": "dft", "known_error": "In our tests on 21 metals, its reflectance near 633 nm missed the measured one by 4 percentage points in the median, but by 19 to 28 in copper, TiN and AuAl₂, and in an earlier test by 38 in VN."}, "notes": ["The spectrum is that of independent particles, without local fields or spin–orbit coupling. The free electrons' damping isn't calculated, but taken as 0.1 eV. The transitions between bands are smeared by 0.1 eV, and their lifetimes, which would smooth peaks and dips, are left out.", "A reflectance is a flat surface's at normal incidence, and the colour is that of its mirror reflection in daylight. They and ε are means over polarisations. The film is free-standing and has that mean ε, and the sunlight is AM1.5G. The sphere is far smaller than the wavelength, and a value for a range is a mean over photon energy.", "r²SCAN puts the filled d bands of Au too high, so any transitions from them begin too low, in a true metal by some tenths of an eV.", "The lowest plasmon is taken as the first energy at which ε₁ rises through zero with an ε₂ under 2, or under 5 if that zero is sharp."], "values": {"unscreened_plasma_energy_of_free_electrons_eV": 6.14, "least_unscreened_plasma_energy_over_polarisations_eV": 4.92, "polarisation_of_plasmon_and_onset": "across c", "lowest_plasmon_eV": null, "interband_onset_eV": null, "reflectance_percent": {"450 nm": 50, "550 nm": 64, "633 nm": 75, "650 nm": 77}, "permittivity_at_633_nm": {"ε1": -13, "ε2": 9.0}, "interband_ε2": {"0.5 eV": 106, "0.75 eV": 48, "1 eV": 31, "1.25 eV": 19, "1.5 eV": 14, "2 eV": 8.4, "3 eV": 9.8, "5 eV": 5.5}, "plasmonic_quality_−ε1/ε2_at_633_nm": 1.4, "colour_CIELAB": {"L*": 84, "a*": 4, "b*": 13, "C*": 14}, "sunlight_absorbed_by_an_opaque_piece_percent": 25, "daylight_through_a_10_nm_film_percent": 40, "width_of_hyperbolic_range_eV": 0.0, "absorption_of_a_small_sphere_in_water_um2_per_um3": {"400 to 700 nm": 24, "700 to 1350 nm": 2.4}, "mean_interband_ε2_from_800_to_2500_nm": 36}, "structure": {"cell": {"a": 4.143, "c": 16.363}, "sites": [["Sc", "1a", 0, 0, 0], ["Mg", "1b", 0, 0, 0.5], ["Mg", "2g", 0, 0, 0.2535], ["Au", "1c", 0.5, 0.5, 0], ["Au", "1d", 0.5, 0.5, 0.5], ["Au", "2h", 0.5, 0.5, 0.2513], ["Au", "4i", 0, 0.5, 0.1262], ["Au", "4i", 0, 0.5, 0.3763]], "relaxed_in": "r²SCAN", "starting_structure": "a calculated one from the Alexandria database"}, "ground_state": {"method": "r²SCAN", "program": "dft", "energy_above_hull_meV_per_atom": 57, "magnetic_order": "none"}, "notes_on_the_results": {"notes": ["The free electrons' plasma energy is 6.14 eV (6.7 across c and 4.9 along c). The plasmon is given for light polarised across c, where the crystal conducts best. That polarisation's ε₁ first rises through zero at 7.48 eV, but with an ε₂ of 3.2 that is too damped to count as a plasmon. With such a loss a zero counts only if its width is under a fifth of its energy, and this one's width is more than that energy. That polarisation has no plasmon up to 23 eV.", "Up to 8 eV, the mean ε₂ of the transitions between bands has a local peak of 10 at 2.9 eV. For light polarised across c, the ε₂ of the transitions between bands is already over 1 at 0.3 eV, the lowest energy that is looked at, so no onset is given.", "The absorption of a small sphere of it in water has no strong, clear peak between 0.5 and 5 eV, but rises to 86 μm² per μm³ by 5 eV. The sphere's plasmon needs ε₁ near −3.5 and a small ε₂.", "From 7.81 eV to 7.91 eV, ε₁ is negative for one polarisation and positive for another, and that is the widest of several such stretches. But to count as hyperbolic it has to be larger in size than ε₂ in both, and no such range is 0.05 eV wide. Within that stretch it comes nearest at 7.84 eV, where ε is 0.04 + 3.0i across c and −0.05 + 3.1i along c."]}, "run_times": {"this_property": ["r²SCAN single point with independent-particle optics (16 atoms, 256 k-points, 128-point k-mesh for the optics, 228 bands, k·p interpolation between the k-points): 5.2 min on 4 vCPUs (Intel Xeon)."]}}